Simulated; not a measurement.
{"formula": "MoSi2", "space_group": "P6_222", "property": "point defect", "of": {"defect": "As on Si's site"}, "method": {"name": "HSE06 supercell at one k-point, with the atoms relaxed from where r²SCAN left them after a search in PBEsol, and corrected for its size, with r²SCAN's changes of energy in a larger supercell of 162 atoms", "program": "VASP 6.6.1, with our DFT code for the band gap and the permittivities, and pydefect 0.10.1 for the correction", "known_error": "Twenty donors' levels were 0.13 eV from measured ones on average, but the eight deeper than 0.1 eV were 0.3 off and the worst 1.2; those tests had no larger supercell and no relaxation in the hybrid."}, "notes": ["Charges from +1 to −1 were calculated, in a supercell of 72 atoms whose images lie 10.3 Å apart. There, at one mean-value k-point, away from Γ, VASP relaxed 13 defect structures with PBEsol, and then, with r²SCAN, the best at each charge that the defect held. A relaxation stops, often at its first step in the second functional, once it is predicted to gain under 4 meV more in the first or 8 meV in the second, and that gain is counted. One that runs out of steps may have up to 50 meV left. The size correction (after Kumagai and Oba) uses a static permittivity of 47 to 55 by axis.", "A DX centre isn't ruled out, since the search has missed that deep state of charge −1 in other such donors. Only the nearest neighbours are listed, so longer bonds may be left out.", "A shallow level's depth isn't the hybrid's own, since the model takes its mass and permittivity from the study in r²SCAN.", "The remaining notes are on the crystal's structure and ground state.", "A real form can lie above another if it is made at high pressure or temperature. DFT can also misrank two forms, as r²SCAN puts rutile above anatase, and hcp Co above bcc.", "In an intermetallic compound, boride, carbide or silicide of a transition metal, the gap in r²SCAN can be too wide as well as too narrow."], "values": {"host_band_gap_eV": 0.54, "stable_charges": [1, 0], "transition_levels": [{"charges": "+1/0", "above_valence_band_eV": 0.54, "below_conduction_band_eV": 0.0, "kind": "shallow donor"}]}, "structure": {"cell": {"a": 4.584, "c": 6.576}, "sites": [["Mo", "3c", 0.5, 0, 0], ["Si", "6i", 0.1639, 0.3278, 0]], "relaxed_in": "r²SCAN", "starting_structure": "a calculated one from the Materials Project"}, "ground_state": {"method": "r²SCAN", "program": "our DFT code", "energy_above_hull_meV_per_atom": 30, "magnetic_order": "none"}, "notes_on_the_results": {"notes": ["VASP then relaxed the perfect cell and three of the defect's structures in HSE06, on the same lattice. The perfect cell's atoms hardly moved. The valence-band top is the perfect cell's highest level, moved by r²SCAN's step from its k-point to the true top, and the gap of 0.5 eV is HSE06's by our DFT code.", "With r²SCAN, VASP also relaxed the states that are stable or nearly so in a larger supercell, of 162 atoms whose images lie 13.2 Å apart, and corrected them likewise. That changed their energies by −0.01 eV at +1 and −0.10 eV at 0. HSE06 wasn't run in that cell, and its energies at those charges are given the same changes.", "As the Fermi level rises through the gap, the defect's charge goes from +1 to 0. (+1/0) is shallow: no deeper state of its electron was found, and a hydrogen-like model with a calculated band mass of 0.42 free-electron masses binds it by under 0.01 eV. No negative state was found to be stable in the gap (though the crossing (+1/−1) lies only 0.15 eV inside the conduction band).", "Counting from the valence-band top, the study from r²SCAN's energies, in the same gap, has (+1/0) shallow, under 0.01 eV from the conduction-band bottom by a hydrogen-like model.", "At a charge of +1, it has 5 Mo at 2.56 to 2.68 Å and 5 Si at 2.61 to 2.74 Å, where Si had 5 Si at 2.55 to 2.67 Å and 5 Mo at 2.57 to 2.67 Å.", "The defect's own relaxation in HSE06 gained 0.00 eV at +1, 0.00 eV at 0 and 0.01 eV at −1.", "The remaining notes are on the crystal's structure and ground state.", "The crystal lies 30 meV per atom above another structure of this formula, a measured one (COD 1010282) in space group I4/mmm."]}, "run_times": {"this_property": ["Our DFT code, r²SCAN single point (9 atoms, 100 k-points): 3 s on 4 vCPUs (Intel Xeon 6975P-C).", "Our DFT code, HSE06 single point with band energies (9 atoms, 144 k-points, bands at 1 k-point): 24 s on 16 vCPUs (AMD EPYC).", "Our DFT code, r²SCAN single point with band energies (9 atoms, 245 k-points, bands at 4 k-points): 6 s on 4 vCPUs (AMD EPYC).", "Our DFT code, r²SCAN DFPT Γ-point phonons, permittivity and Born charges with their ground state (9 atoms, 384 k-points, 1,152-point k-mesh for the density and further k-points of its own for the field's response): 2.8 min on 4 vCPUs (Intel Xeon Platinum 8488C).", "pydefect, finite-size charge corrections, 16 runs: 1 to 2 s each on 4 vCPUs (AMD EPYC), summing to 29 s.", "Its runs, timed or not, include those on the perfect crystal, and the semilocal search for the defect's structures."]}}